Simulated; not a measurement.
{"formula": "Cs2AgBiBr6", "space_group": "Fm-3m", "property": "dielectric response", "method": {"name": "r²SCAN perturbation theory for the field, and r²SCAN+rVV10 finite displacements for the vibrations, at 0 K", "program": "dft", "known_error": "In our tests of r²SCAN on salts of Pb or Bi, without spin–orbit coupling, the static permittivity was typically 17% from the measured one and up to 68% (12 crystals), and no electronic permittivity under 10 was compared with a measurement."}, "notes": ["The indices and the reflectance, at normal incidence, hold well below the gap and above the vibrations, and the polarisability is by Clausius and Mossotti's relation.", "Tensors have x along a and y in the plane of a and b, and a Born tensor is that of the atom at its site's listed position, with a row for each direction of the field.", "The listed frequencies are harmonic, at Γ and transverse, with each degenerate set given once, and a negative one is imaginary. Stability away from Γ wasn't calculated.", "The remaining notes are on the crystal's structure and ground state.", "r²SCAN+rVV10 puts Cu's and Ag's filled d levels too high, so such a compound's gap is typically 1 to 2 eV too narrow, and can close.", "With spin–orbit coupling a gap in r²SCAN+rVV10 is usually too narrow, so it needn't be nearer the real one than the gap without."], "caution": "Some of these results are doubtful; see the notes after them.", "structure": {"cell": {"a": 11.236}, "sites": [["Cs", "8c", 0.25, 0.25, 0.25], ["Ag", "4a", 0, 0, 0], ["Bi", "4b", 0.5, 0.5, 0.5], ["Br", "24e", 0.2472, 0, 0]], "relaxed_in": "r²SCAN+rVV10", "starting_structure": "a calculated one from the Materials Project"}, "values": {"static_permittivity": 11.3, "electronic_permittivity": 4.6, "ionic_permittivity": 6.74, "refractive_index": 2.15, "principal_refractive_indices": [2.145, 2.145, 2.145], "birefringence": 0.0, "reflectance_below_the_gap": 0.133, "electronic_polarisability_Å3_per_formula_unit": 46.2, "static_permittivity_tensor": [[11.3, 0, 0], [0, 11.3, 0], [0, 0, 11.3]], "electronic_permittivity_tensor": [[4.6, 0, 0], [0, 4.6, 0], [0, 0, 4.6]], "born_charges_e": [{"site": "Cs", "mean": 1.32}, {"site": "Ag", "mean": 1.73}, {"site": "Bi", "mean": 4.82}, {"site": "Br", "mean": -1.53, "tensor": [[-3.06, 0, 0], [0, -0.77, 0], [0, 0, -0.77]]}], "infrared_active_frequencies_cm-1": [38, 55, 103, 149], "permittivity_that_each_adds": [1.31, 3.3, 0.0, 2.13], "other_optical_frequencies_cm-1": [-15, 38, 46, 71, 141, 182], "highest_polar_longitudinal_frequency_cm-1": 183}, "measured": ["The measured highest Raman-active phonon that isn't an LO mode is 177 cm⁻¹, by Raman spectroscopy, on a single crystal (Pistor et al., Scripta Materialia, 2020).", "A measured frequency includes anharmonicity, which a harmonic one leaves out, and a mode that the measurement doesn't see can lie higher.", "Measured: highest zone-centre phonon 175 cm⁻¹ (single crystal, Raman spectroscopy at 532 nm).", "Measured: highest zone-centre phonon 177.3 cm⁻¹ (single crystal, multi-wavelength Raman spectroscopy)."], "ground_state": {"method": "r²SCAN+rVV10", "program": "dft", "energy_above_hull_meV_per_atom": 0, "magnetic_order": "none"}, "notes_on_the_results": {"notes": ["Of the 6.74 that the ions add to the mean permittivity, 3.30 comes from the vibration at 55 cm⁻¹ (kinetic energy 67% Br and 19% Ag), 2.13 from that at 149 cm⁻¹ (73% Br and 25% Bi) and 1.31 from that at 38 cm⁻¹ (69% Cs, 12% Bi and 10% Ag).", "The lowest optical vibration's kinetic energy is 100% Br, and the highest one's 100% Br.", "The lowest frequency is too near zero to tell whether the crystal would distort, since for such a vibration a real one under 20 cm⁻¹ can't be told from an imaginary one.", "The structure's symmetry forbids piezoelectricity."]}, "run_times": {"this_property": ["r²SCAN+rVV10 finite-difference Γ-point phonons with their ground state (10 atoms, 4×4×4 k-mesh): 26 s on 16 vCPUs (Intel Xeon).", "r²SCAN DFPT permittivity and Born charges with their ground state (10 atoms, 4×4×4 k-mesh, further k-points of its own for the field's response): 14 s on 16 vCPUs (AMD EPYC).", "Together these used 11 vCPU-minutes."]}}